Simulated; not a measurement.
{"formula": "MnRhPtGa", "space_group": "I-4m2", "property": "Bader charges", "method": {"name": "r²SCAN, with Bader's analysis of the density", "program": "our DFT code", "known_error": "In our tests on over 100 crystals, our DFT code's and VASP's mean charges of an element differed by 0.01 e in the median, and by about 0.3 e at most, in perchlorates, where our DFT code's match a calculation with all the electrons."}, "notes": ["A Bader charge is not an oxidation state: in a salt it's usually smaller, and in an alloy it also counts how the atoms share the space.", "Our own script averages the atoms' charges, and gives any maximum of the density on a bond between two like atoms of a non-metal or metalloid to those atoms.", "Electrons between the atoms, as in an electride, count as an atom's unless the density has a maximum there.", "The values leave out spin–orbit coupling.", "The remaining notes are on the crystal's structure and ground state.", "r²SCAN can give a metal moments that are too large, or that the real one lacks, and can choose the wrong order."], "caution": "The crystal's structure or ground state is in some doubt; see the notes after the results.", "structure": {"cell": {"a": 4.074, "c": 6.816}, "sites": [["Mn", "2a", 0, 0, 0], ["Rh", "2c", 0, 0.5, 0.25], ["Pt", "2d", 0, 0.5, 0.75], ["Ga", "2b", 0, 0, 0.5]], "relaxed_in": "r²SCAN", "starting_structure": "a calculated one from the Open Quantum Materials Database"}, "values": {"mean_charges_e": {"Mn": 0.95, "Rh": -0.57, "Pt": -1.03, "Ga": 0.65}, "mean_basin_volumes_Å3": {"Mn": 9.9, "Rh": 16.4, "Pt": 19.0, "Ga": 11.2}}, "ground_state": {"method": "r²SCAN", "program": "our DFT code", "energy_above_hull_meV_per_atom": 32, "magnetic_order": "antiferromagnetic"}, "notes_on_the_results": {"notes": ["The remaining notes are on the crystal's structure and ground state.", "The crystal's relaxation began in space group F-43m with 4 atoms in the primitive cell, and didn't keep that symmetry.", "Against the structure on which the magnetic orders were first compared, the lowest one's relaxation strains the crystal by up to 11.1%."]}, "run_times": {"this_property": ["Our DFT code, r²SCAN single point with Bader charges (8 atoms, 720 k-points, spin-polarised): 46 s on 4 vCPUs (AMD EPYC)."]}}